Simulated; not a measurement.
{"series": "Knocking atoms off bare W(110), then modified (added O: 1 in the cell, or 1.2 per nm²), along the normal", "what_changes": "the kicked atoms", "about": "These values are gathered from the members' own records, and the series may have further members that aren't given here. A pair of members is compared in the methods that have both. The methods disagree on it if two put it in opposite orders, each by more than any stated margin, and it's otherwise too close to tell if one is within that margin. Signs are counted likewise. A percentage is null where the mean size is within the margin. Agreement between methods doesn't show that they're right.", "quantities": [{"quantity": "the least kick that takes it off, in eV", "methods_and_checks": ["Molecular dynamics in r²SCAN in VASP, on few k-points, with each threshold found to within 3%. Where surfaces are compared, each has one site, chosen for its few bonds to the host, and beside a foreign atom if any is. It needn't be the easiest site. A group's atoms all get the same velocity, and the threshold for a recoil of just one of them could be quite different. A sample was searched again in other functionals. Three thresholds in r²SCAN were checked against electron-beam damage. A threshold's largest part is the energy to free an atom, which was checked by 24 elements' cohesive energies, without zero-point or spin–orbit terms. In r²SCAN those are a mean of 0.36 eV (6%) off, and the differences between elements 0.51 eV (25%), of which 94% have the right sign. The three thresholds meet the marks that were set beforehand, but those differences miss theirs, of 20%, so a comparison between elemental solids is rough."], "members": [{"member": "O from atom 60, with 3 bonds to W", "r²SCAN": 7.45}, {"member": "W from atom 56, with 11 bonds to O and W", "note": "It probably has to squeeze past another atom.", "r²SCAN": 10.9}, {"member": "WO from atom 56, with 12 bonds to W", "note": "W leaves.", "r²SCAN": 11.3}]}, {"quantity": "the frozen removal energy, in eV", "methods_and_checks": ["In VASP, on few k-points. The energy to take the kicked atoms far away with every atom frozen, theirs and the slab's, as single points on the r²SCAN structure. The slab and the free atoms are each neutral, and each the lowest that a few starting spins led to. The other methods start from r²SCAN's electronic states, and only rVV10 has long-range dispersion. Nothing relaxes, so it's more than a desorption energy. It can't be measured."], "members": [{"member": "O from atom 60, with 3 bonds to W", "r²SCAN": 7.34, "r²SCAN+rVV10": 7.44, "PBEsol": 7.91, "RPBE": 6.82}, {"member": "W from atom 56, with 11 bonds to O and W", "r²SCAN": 10.3, "r²SCAN+rVV10": 10.71, "PBEsol": 11.6, "RPBE": 9.54}, {"member": "WO from atom 56, with 12 bonds to W", "r²SCAN": 12.69, "r²SCAN+rVV10": 13.17, "PBEsol": 13.62, "RPBE": 11.2}], "agreement": {"margin": 0.1, "all methods": {"on_each_member's_sign": {"agree": 3, "disagree": 0}, "on_each_pair's_order": {"agree": 3, "disagree": 0}}, "r²SCAN+rVV10 against r²SCAN": {"on_each_member's_sign": {"agree": 3, "disagree": 0}, "on_each_pair's_order": {"agree": 3, "disagree": 0}, "mean_difference": 0.33, "mean_absolute_difference_as_percent_of_the_mean_size": 3.3, "mean_absolute_difference_in_changes_between_members_as_percent_of_their_mean_size": 7.1}, "PBEsol against r²SCAN": {"on_each_member's_sign": {"agree": 3, "disagree": 0}, "on_each_pair's_order": {"agree": 3, "disagree": 0}, "mean_difference": 0.933, "mean_absolute_difference_as_percent_of_the_mean_size": 9.2, "mean_absolute_difference_in_changes_between_members_as_percent_of_their_mean_size": 13.6}, "RPBE against r²SCAN": {"on_each_member's_sign": {"agree": 3, "disagree": 0}, "on_each_pair's_order": {"agree": 3, "disagree": 0}, "mean_difference": -0.923, "mean_absolute_difference_as_percent_of_the_mean_size": 9.1, "mean_absolute_difference_in_changes_between_members_as_percent_of_their_mean_size": 18.1}}}]}